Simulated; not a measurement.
{"formula": "CsK2InP2", "space_group": "Ibam", "property": "band gap", "method": {"name": "HSE06, without phonons or spin–orbit coupling, but for the values that name the coupling", "program": "dft", "known_error": "In our tests on 150 semiconductors to which it gave 1 to 4 eV, HSE06 missed the measured gap by 0.3 eV on average, and was up to about 1 eV too narrow in ionic ones."}, "structure": {"cell": {"a": 8.453, "b": 13.748, "c": 6.973}, "sites": [["Cs", "4a", 0, 0, 0.25], ["K", "8j", 0.1828, 0.3156, 0], ["In", "4b", 0.5, 0, 0.25], ["P", "8j", 0.1719, 0.5981, 0]], "relaxed_in": "r²SCAN+rVV10", "starting_structure": "a calculated one from the Open Quantum Materials Database"}, "values": {"band_gap_eV": 1.4, "gap_type": "direct", "valence_top_at": "Γ", "conduction_bottom_at": "Γ", "least_direct_gap_eV": 1.4, "band_gap_with_spin_orbit_eV": 1.41}, "ground_state": {"method": "r²SCAN+rVV10", "program": "dft", "energy_above_hull_meV_per_atom": 54, "band_gap_eV": 0.99, "magnetic_order": "none"}, "notes_on_the_results": {"notes": ["The gap with spin–orbit coupling is HSE06's, plus the 0.01 eV that the coupling adds to the gap in r²SCAN on this structure."]}, "run_times": {"this_property": ["HSE06 single point with band energies (12 atoms, 48 k-points, bands at 3 k-points): 48 s on 16 vCPUs (Intel Xeon).", "r²SCAN single point, 2 runs (12 atoms): 5 s (32 k-points) and 9 s (120 k-points) on 4 vCPUs (AMD EPYC).", "r²SCAN single point with band energies (12 atoms, 32 k-points, bands at 58 k-points): 11 s on 16 vCPUs (Intel Xeon).", "r²SCAN single point with band energies (12 atoms, 32 k-points, bands at 4 k-points): 4 s on 4 vCPUs (AMD EPYC).", "r²SCAN+SOC single point with band energies (12 atoms, 32 k-points, with a search for the band edges over many further k-points): 9 s on 16 vCPUs (AMD EPYC).", "Together these used 19 vCPU-minutes.", "Of these, the runs added for a study of the band edges with spin–orbit coupling (methods run: r²SCAN, r²SCAN+SOC) used 6.5 vCPU-minutes.", "A calculation may also rest on runs that weren't added for it."]}}